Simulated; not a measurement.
{"formula": "K2TiSi6O15", "space_group": "P-1", "property": "Bader charges", "method": {"name": "r²SCAN, with Bader's analysis of the density", "program": "our DFT code", "known_error": "In our tests on over 100 crystals, our DFT code's and VASP's mean charges of an element differed by 0.01 e in the median, and by about 0.3 e at most, in perchlorates, where our DFT code's match a calculation with all the electrons."}, "notes": ["Sites are numbered by element in the order of the structure's list, and are given only where an element's atoms differ by 0.05 e or more.", "A Bader charge is not an oxidation state: in a salt it's usually smaller, and in an alloy it also counts how the atoms share the space.", "Our own script averages the atoms' charges, and gives any maximum of the density on a bond between two like atoms of a non-metal or metalloid to those atoms.", "The remaining notes are on the crystal's structure and ground state.", "In a wide-gap oxide of Ti, V, Nb, Ta, Mo or W, the gap in r²SCAN is typically 0 to 15% below the measured edge of absorption, by our tests."], "structure": {"cell": {"a": 6.917, "b": 7.28, "c": 7.494, "alpha": 99.28, "beta": 105.72, "gamma": 112.92}, "sites": [["K", "2i", 0.288, 0.7152, 0.8166], ["Ti", "1a", 0, 0, 0], ["Si", "2i", 0.1482, 0.8334, 0.3711], ["Si", "2i", 0.3049, 0.1899, 0.7444], ["Si", "2i", 0.3128, 0.495, 0.3124], ["O", "1h", 0.5, 0.5, 0.5], ["O", "2i", 0.116, 0.2613, 0.6453], ["O", "2i", 0.1152, 0.2685, 0.1906], ["O", "2i", 0.1724, 0.9116, 0.1888], ["O", "2i", 0.2053, 0.6394, 0.3917], ["O", "2i", 0.2644, 0.105, 0.9211], ["O", "2i", 0.3036, 0.0124, 0.5803], ["O", "2i", 0.448, 0.6067, 0.1798]], "relaxed_in": "r²SCAN", "starting_structure": "a measured one from the Crystallography Open Database"}, "values": {"mean_charges_e": {"K": 0.9, "Ti": 2.47, "Si": 3.34, "O": -1.62}, "charges_of_unlike_sites_e": {"O1": -1.7, "O2": -1.69, "O3": -1.52, "O4": -1.51, "O5": -1.69, "O6": -1.52, "O7": -1.69, "O8": -1.69}, "mean_basin_volumes_Å3": {"K": 20.5, "Ti": 6.8, "Si": 2.8, "O": 16.9}}, "ground_state": {"method": "r²SCAN", "program": "our DFT code", "energy_above_hull_meV_per_atom": 0, "magnetic_order": "none"}, "run_times": {"this_property": ["Our DFT code, r²SCAN single point with Bader charges (24 atoms, 150 k-points): 19 s on 16 vCPUs (AMD EPYC)."]}}